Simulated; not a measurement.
{"material": "amorphous Si₂₉B₂₇Al₂₅Ge₁₉ oxide", "family": "silicate glasses and oxynitrides", "design": {"base": "B", "second": "Al", "second_percent": 25, "third": "Ge", "third_percent": 19, "fourth": "Si", "fourth_percent": 29, "nitrogen": 0}, "nominal_atomic_percent": {"Al": 9.12, "B": 9.85, "Ge": 6.93, "O": 63.5, "Si": 10.58}, "method": "One cell of this glass, which learned potentials quenched from the melt and DFT then relaxed. One cell's values scatter about the glass's. Springs kept the hot anions from pairing. So fast a quench leaves more disorder than a real glass has, and the composition may really crystallise or unmix. VASP then calculated the cells in r²SCAN+rVV10 at one k-point, without spin. A cell counts as relaxed if no force is over 0.15 eV/Å. A learned potential proposes how the ions follow a strain or a field, and directions in which it slides are pinned. That can leave one cell's modulus a fifth too high. The moduli are Voigt's averages, an upper bound. Neighbours are counted within 1.32 times the cation's usual distance to its three nearest anions, and their means are over the cations. The mean bond length averages each kind of bond's median. The formation energy is from the elements' crystals and molecules, whose runs had their own cutoff and k-meshes, with no correction. The electrons' responses are plain r²SCAN's. The spectrum is of independent electrons on a finer mesh, with the empty bands raised by HSE06's shift. Tauc's line is fitted where α is 30,000 to 200,000 per cm, and no gap is given where it ends well below the cells' lowest transitions. The index is at 633 nm, from ε∞ in a finite field, with that spectrum's dispersion.", "check_against_measurements": {"summary": "Against measurements on dense films and bulk glasses of oxides and oxynitrides, this method's mean error, and its root-mean-square error in a change, were: density 1% low and 5% (45 cases); Young's modulus 18% low and 21% (29 cases); index 1% high and 3% (34 cases); dielectric constant κ 3% low and 37% (76 cases); Tauc gap 13% low and 23% (31 cases, and 1 with no value). Over amorphous materials of all sorts, they were 1% high and 2% for 50 bond lengths, and 1% high and 13% for 53 coordination numbers. No formation energy or thermal conductivity was compared.", "properties": {"density": {"bar": "met", "least_change_taken_as_resolved": "12%"}, "Young's modulus": {"bar": "missed, with an error in a change of 21% (23% among films), against a bar of 11% and 64% for predicting no change", "least_change_taken_as_resolved": "26%"}, "refractive index": {"bar": "missed, with an error in a change of 4.1% among films, against a bar of 3.5% and 19% for predicting no change", "least_change_taken_as_resolved": "7%"}, "dielectric constant κ": {"bar": "missed, with an error in a change of 37% (45% among films), against a bar of 15% and 90% for predicting no change", "least_change_taken_as_resolved": "57%"}, "Tauc gap": {"bar": "missed, with an error in a change of 23%, against a bar of 9% and 39% for predicting no change", "least_change_taken_as_resolved": "26%"}, "mean bond length": {"bar": "missed, with an error in a change of 2.7% among films, against a bar of 2% and 22% for predicting no change", "least_change_taken_as_resolved": "4%"}, "mean coordination number": {"bar": "missed, with an error in a change of 13% (15% among films), against a bar of 10% and 69% for predicting no change", "least_change_taken_as_resolved": "17%"}}}, "atoms_in_the_cell": {"Al": 10, "B": 10, "Ge": 7, "O": 64, "Si": 10}, "density_g_per_cm3": 2.718, "youngs_modulus_gpa": 52.964, "mean_coordination": 3.865, "mean_bond_length_angstrom": 1.643, "formation_energy_ev_per_atom": -2.621, "static_dielectric_constant": 5.062, "refractive_index": 1.556, "tauc_gap_ev": 5.668, "bulk_modulus_gpa": 42.906, "shear_modulus_gpa": 20.461, "electronic_dielectric_constant": 2.388, "hse06_gap_between_levels_at_gamma_ev": 5.336, "failures": [], "structure_from_the_learned_potential": {"cubic_cell_side_angstrom": 11.059, "positions_angstrom": {"Al": [[0.587, 6.521, 9.363], [7.79, 4.266, 2.671], [8.369, 5.773, 7.8], [6.207, 9.183, 5.378], [3.432, 1.491, 4.6], [8.231, 7.455, 3.618], [5.625, 1.388, 10.293], [3.189, 10.409, 0.561], [3.542, 5.643, 10.839], [5.872, 7.128, 9.54]], "B": [[4.308, 9.748, 3.237], [0.746, 1.659, 6.345], [8.766, 10.519, 6.34], [5.441, 2.875, 3.917], [1.361, 8.564, 7.696], [2.682, 5.24, 1.871], [10.257, 2.718, 4.914], [5.638, 6.783, 4.104], [1.288, 2.081, 4.023], [7.934, 8.299, 0.682]], "Ge": [[10.849, 10.929, 8.238], [5.794, 0.581, 2.213], [8.73, 10.821, 1.442], [4.164, 4.752, 5.654], [4.616, 3.998, 8.497], [6.3, 6.562, 1.266], [1.718, 3.579, 9.189]], "O": [[5.266, 4.294, 6.904], [2.154, 5.057, 3.114], [0.029, 2.184, 0.847], [5.36, 6.657, 2.794], [7.67, 7.811, 1.986], [4.815, 8.903, 6.314], [1.735, 2.026, 5.416], [1.01, 0.795, 7.321], [8.65, 9.397, 0.411], [6.46, 3.635, 3.644], [2.425, 6.427, 1.123], [1.402, 7.253, 8.016], [2.027, 2.242, 10.234], [0.1, 3.424, 8.569], [10.051, 5.758, 9.005], [0.96, 8.286, 2.224], [0.027, 5.316, 4.709], [6.718, 7.586, 4.57], [5.24, 8.713, 9.286], [2.982, 3.486, 8.0], [0.465, 7.48, 10.798], [5.192, 1.519, 3.627], [5.887, 1.687, 0.93], [3.188, 9.055, 3.48], [8.601, 5.693, 3.627], [1.816, 5.206, 9.916], [2.247, 9.173, 6.847], [0.729, 9.783, 4.297], [3.483, 4.452, 1.143], [7.11, 5.073, 1.309], [4.318, 10.555, 2.044], [5.367, 2.899, 9.535], [3.575, 0.05, 5.486], [9.195, 3.582, 4.852], [4.295, 3.212, 4.686], [4.448, 5.565, 9.268], [7.56, 9.964, 6.095], [0.311, 9.274, 8.261], [7.232, 7.512, 10.887], [6.996, 6.547, 8.378], [7.29, 10.816, 2.453], [8.945, 3.169, 2.084], [9.624, 10.798, 5.276], [8.744, 1.144, 0.421], [1.728, 0.187, 0.727], [10.005, 10.706, 2.615], [4.976, 6.732, 0.137], [5.457, 9.819, 3.888], [9.501, 8.472, 4.04], [6.386, 0.183, 9.27], [2.456, 5.026, 5.698], [8.53, 4.041, 8.077], [9.364, 3.576, 10.548], [2.302, 1.728, 3.245], [10.985, 0.552, 9.835], [2.773, 8.773, 0.3], [4.329, 11.056, 10.478], [0.0, 2.461, 3.82], [1.695, 7.292, 4.548], [9.212, 10.864, 7.605], [4.059, 10.723, 7.997], [8.961, 6.039, 6.174], [10.572, 2.197, 6.129], [4.867, 6.19, 5.029]], "Si": [[0.929, 1.251, 10.935], [10.179, 9.928, 4.038], [1.575, 5.701, 4.498], [9.759, 4.1, 9.081], [5.093, 10.278, 9.16], [9.497, 5.182, 4.957], [3.648, 9.96, 6.631], [1.583, 7.839, 0.802], [9.521, 2.559, 0.739], [1.643, 8.625, 3.652]]}}, "structure_relaxed_by_dft": {"cubic_cell_side_angstrom": 11.021, "positions_angstrom": {"Al": [[0.565, 6.484, 9.327], [7.752, 4.288, 2.666], [8.332, 5.723, 7.787], [6.215, 9.247, 5.289], [3.388, 1.534, 4.547], [8.236, 7.475, 3.613], [5.64, 1.26, 10.323], [3.14, 10.331, 0.512], [3.497, 5.569, 10.824], [5.793, 7.059, 9.517]], "B": [[4.233, 9.693, 3.187], [0.752, 1.707, 6.307], [8.759, 10.581, 6.263], [5.423, 2.869, 3.902], [1.367, 8.562, 7.68], [2.646, 5.177, 1.908], [10.175, 2.709, 4.885], [5.62, 6.811, 4.12], [1.243, 2.093, 3.958], [7.863, 8.324, 0.689]], "Ge": [[10.831, 10.951, 8.197], [5.806, 0.418, 2.353], [8.755, 10.82, 1.446], [4.191, 4.729, 5.692], [4.675, 3.887, 8.507], [6.214, 6.593, 1.29], [1.747, 3.541, 9.132]], "O": [[5.317, 4.214, 6.909], [2.14, 5.025, 3.167], [0.051, 2.206, 0.872], [5.275, 6.732, 2.816], [7.639, 7.829, 1.997], [4.793, 8.906, 6.15], [1.721, 2.085, 5.36], [1.04, 0.841, 7.281], [8.593, 9.411, 0.397], [6.446, 3.625, 3.635], [2.367, 6.353, 1.143], [1.389, 7.248, 8.007], [2.051, 2.236, 10.221], [0.139, 3.402, 8.482], [10.008, 5.721, 8.919], [0.961, 8.241, 2.244], [0.024, 5.228, 4.766], [6.708, 7.647, 4.533], [5.106, 8.61, 9.167], [3.035, 3.403, 7.967], [0.407, 7.396, 10.787], [5.147, 1.518, 3.631], [5.905, 1.463, 0.999], [3.219, 8.907, 3.531], [8.578, 5.71, 3.615], [1.819, 5.177, 9.864], [2.253, 9.155, 6.819], [0.786, 9.782, 4.295], [3.447, 4.388, 1.174], [7.034, 5.105, 1.332], [4.214, 10.466, 2.002], [5.409, 2.782, 9.554], [3.502, 0.062, 5.385], [9.106, 3.57, 4.821], [4.272, 3.231, 4.667], [4.458, 5.451, 9.282], [7.537, 10.06, 5.999], [0.338, 9.3, 8.26], [7.1, 7.565, 10.878], [6.961, 6.458, 8.416], [7.417, 10.808, 2.587], [8.929, 3.234, 2.055], [9.632, 10.846, 5.203], [8.725, 1.177, 0.416], [1.683, 0.146, 0.711], [10.094, 10.67, 2.544], [4.88, 6.709, 0.156], [5.44, 9.91, 3.776], [9.513, 8.487, 4.031], [6.4, 0.059, 9.285], [2.484, 5.045, 5.753], [8.512, 3.978, 8.0], [9.379, 3.578, 10.483], [2.263, 1.752, 3.181], [10.925, 0.629, 9.788], [2.72, 8.692, 0.27], [4.272, 10.964, 10.385], [10.957, 2.417, 3.783], [1.615, 7.254, 4.591], [9.201, 10.884, 7.541], [4.12, 10.722, 7.879], [8.895, 6.034, 6.16], [10.527, 2.232, 6.11], [4.965, 6.137, 5.076]], "Si": [[0.928, 1.264, 10.912], [10.205, 9.94, 3.997], [1.561, 5.658, 4.553], [9.748, 4.051, 8.997], [5.064, 10.189, 9.085], [9.439, 5.162, 4.955], [3.633, 9.954, 6.54], [1.541, 7.766, 0.813], [9.509, 2.588, 0.733], [1.641, 8.568, 3.675]]}}, "run_times": ["melt and quench on the learned potential PET-MAD-S 1.6 (with VASP's single points, to correct its pressure), 6 runs (99 to 104 atoms): 5,279 to 10,149 s each on 4 vCPUs (AMD EPYC, Intel Xeon).", "r²SCAN+rVV10 relaxation in VASP, 5 runs (99 to 101 atoms): 546 to 23,187 s each on 16 vCPUs (AMD EPYC).", "r²SCAN response to a field in VASP, 3 runs (99 to 101 atoms): 767 to 1,863 s each on 16 vCPUs (AMD EPYC, Intel Xeon).", "r²SCAN response to a field in VASP (again, by damped steps, as the Born charges had missed their sum rule) (99 atoms): 2,318 s on 16 vCPUs (AMD EPYC).", "r²SCAN+rVV10 force constants in VASP, 3 runs (99 to 101 atoms): 809 to 1,141 s each on 16 vCPUs (AMD EPYC).", "r²SCAN+rVV10 elastic constants in VASP, 4 runs (99 to 101 atoms): 1,269 to 2,260 s each on 16 vCPUs (AMD EPYC, Intel Xeon).", "HSE06 levels in VASP, 3 runs (99 to 101 atoms): 112 to 203 s each on 16 vCPUs (AMD EPYC).", "r²SCAN optical spectrum in VASP, 3 runs (99 to 101 atoms): 534 to 827 s each on 16 vCPUs (AMD EPYC).", "r²SCAN+rVV10 relaxation in VASP, with no result as it passed its time limit: 39,604 s on 16 vCPUs (AMD EPYC)."]}